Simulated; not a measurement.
{"material": "amorphous Si₅₆Sr₃₅P₉ oxide", "family": "silicate glasses and oxynitrides", "design": {"base": "Si", "second": "P", "second_percent": 9, "third": "Sr", "third_percent": 35, "fourth": null, "fourth_percent": 0, "nitrogen": 0}, "nominal_atomic_percent": {"O": 62.89, "P": 3.34, "Si": 20.78, "Sr": 12.99}, "method": "One cell of this glass, which learned potentials quenched from the melt and DFT then relaxed. One cell's values scatter about the glass's. Springs kept the hot anions from pairing. So fast a quench leaves more disorder than a real glass has, and the composition may really crystallise or unmix. VASP then calculated the cells in r²SCAN+rVV10 at one k-point, without spin. A cell counts as relaxed if no force is over 0.15 eV/Å. A learned potential proposes how the ions follow a strain or a field, and directions in which it slides are pinned. That can leave one cell's modulus a fifth too high. The moduli are Voigt's averages, an upper bound. Neighbours are counted within 1.32 times the cation's usual distance to its three nearest anions, and their means are over the cations. The mean bond length averages each kind of bond's median. The formation energy is from the elements' crystals and molecules, whose runs had their own cutoff and k-meshes, with no correction. The electrons' responses are plain r²SCAN's. The spectrum is of independent electrons on a finer mesh, with the empty bands raised by HSE06's shift. Tauc's line is fitted where α is 30,000 to 200,000 per cm, and no gap is given where it ends well below the cells' lowest transitions. The index is at 633 nm, from ε∞ in a finite field, with that spectrum's dispersion.", "check_against_measurements": {"summary": "Against measurements on dense films and bulk glasses of oxides and oxynitrides, this method's mean error, and its root-mean-square error in a change, were: density 1% low and 5% (45 cases); Young's modulus 18% low and 21% (29 cases); index 1% high and 3% (34 cases); dielectric constant κ 3% low and 37% (76 cases); Tauc gap 13% low and 23% (31 cases, and 1 with no value). Over amorphous materials of all sorts, they were 1% high and 2% for 50 bond lengths, and 1% high and 13% for 53 coordination numbers. No formation energy or thermal conductivity was compared.", "properties": {"density": {"bar": "met", "least_change_taken_as_resolved": "12%"}, "Young's modulus": {"bar": "missed, with an error in a change of 21% (23% among films), against a bar of 11% and 64% for predicting no change", "least_change_taken_as_resolved": "26%"}, "refractive index": {"bar": "missed, with an error in a change of 4.1% among films, against a bar of 3.5% and 19% for predicting no change", "least_change_taken_as_resolved": "7%"}, "dielectric constant κ": {"bar": "missed, with an error in a change of 37% (45% among films), against a bar of 15% and 90% for predicting no change", "least_change_taken_as_resolved": "45%"}, "Tauc gap": {"bar": "missed, with an error in a change of 23%, against a bar of 9% and 39% for predicting no change", "least_change_taken_as_resolved": "26%"}, "mean bond length": {"bar": "missed, with an error in a change of 2.7% among films, against a bar of 2% and 22% for predicting no change", "least_change_taken_as_resolved": "4%"}, "mean coordination number": {"bar": "missed, with an error in a change of 13% (15% among films), against a bar of 10% and 69% for predicting no change", "least_change_taken_as_resolved": "17%"}}}, "atoms_in_the_cell": {"O": 60, "P": 2, "Si": 21, "Sr": 13}, "density_g_per_cm3": 3.314, "youngs_modulus_gpa": 62.837, "mean_coordination": 4.972, "mean_bond_length_angstrom": 2.087, "formation_energy_ev_per_atom": -3.132, "bulk_modulus_gpa": 51.874, "shear_modulus_gpa": 24.203, "failures": [], "structure_from_the_learned_potential": {"cubic_cell_side_angstrom": 11.165, "positions_angstrom": {"O": [[8.179, 5.413, 6.477], [10.946, 4.139, 9.95], [5.967, 8.08, 5.859], [6.59, 9.942, 1.363], [3.642, 3.838, 4.923], [4.948, 4.687, 2.797], [10.408, 7.027, 10.776], [3.999, 10.329, 1.783], [7.369, 2.78, 1.576], [6.401, 0.874, 8.064], [8.029, 9.633, 7.661], [4.952, 4.003, 8.425], [7.57, 4.89, 0.081], [10.65, 2.052, 3.415], [7.341, 7.484, 3.51], [7.456, 3.023, 6.901], [2.868, 1.346, 0.952], [1.441, 10.003, 6.793], [4.801, 6.309, 7.304], [10.695, 4.586, 7.121], [4.006, 10.866, 6.466], [9.13, 10.666, 1.858], [8.979, 1.38, 8.395], [2.582, 4.86, 7.133], [8.271, 2.765, 10.356], [10.259, 6.424, 5.167], [0.92, 2.953, 0.912], [3.314, 8.283, 6.22], [4.292, 6.408, 4.726], [2.218, 10.327, 10.969], [0.269, 0.883, 5.675], [10.454, 1.05, 10.485], [5.82, 7.21, 9.824], [3.46, 8.144, 10.764], [1.121, 8.444, 9.362], [1.086, 3.404, 5.069], [3.359, 3.923, 0.802], [0.427, 7.902, 1.749], [7.783, 9.612, 4.884], [5.848, 0.605, 3.203], [1.966, 1.22, 3.665], [0.355, 5.423, 1.122], [8.3, 8.872, 11.032], [4.67, 0.138, 10.495], [2.633, 2.262, 6.783], [8.202, 0.646, 6.049], [3.365, 9.57, 8.594], [8.478, 3.595, 4.474], [10.075, 9.868, 6.046], [0.739, 9.711, 4.192], [4.684, 6.126, 0.672], [9.595, 3.711, 1.098], [9.786, 6.919, 7.842], [2.699, 6.019, 2.453], [3.382, 5.946, 9.418], [5.357, 9.211, 3.601], [9.513, 6.586, 1.965], [7.922, 0.187, 10.664], [6.093, 4.491, 5.194], [2.338, 2.608, 9.819]], "P": [[10.739, 6.837, 1.063], [8.099, 3.552, 0.547]], "Si": [[11.027, 4.047, 0.335], [8.959, 1.284, 10.044], [2.441, 9.091, 9.887], [0.728, 1.866, 4.412], [3.54, 11.14, 0.402], [3.041, 9.741, 6.981], [2.431, 3.622, 6.013], [6.62, 8.527, 4.434], [8.48, 10.192, 6.265], [7.67, 1.48, 7.375], [4.378, 6.851, 10.406], [8.104, 10.213, 0.712], [3.936, 5.15, 8.082], [7.609, 4.118, 5.668], [2.422, 2.746, 0.226], [4.775, 4.883, 4.38], [5.505, 10.416, 2.476], [3.798, 5.187, 1.71], [9.825, 5.858, 6.621], [4.581, 7.293, 6.058], [0.407, 10.405, 5.594]], "Sr": [[0.315, 0.518, 1.565], [2.536, 8.265, 3.029], [6.174, 9.813, 9.223], [10.468, 4.613, 3.581], [0.288, 2.464, 8.248], [9.797, 8.323, 3.734], [7.17, 7.036, 1.132], [8.212, 1.405, 3.439], [7.149, 5.277, 8.771], [4.052, 1.244, 4.696], [0.696, 6.059, 8.869], [9.904, 8.878, 9.142], [4.202, 1.635, 8.54]]}}, "structure_relaxed_by_dft": {"cubic_cell_side_angstrom": 11.129, "positions_angstrom": {"O": [[8.171, 5.428, 6.448], [10.848, 4.106, 9.898], [5.946, 8.06, 5.881], [6.573, 9.882, 1.372], [3.616, 3.857, 4.936], [4.927, 4.665, 2.797], [10.364, 6.997, 10.704], [3.988, 10.306, 1.797], [7.317, 2.691, 1.553], [6.377, 0.885, 8.046], [7.997, 9.609, 7.638], [4.932, 3.956, 8.409], [7.494, 4.833, 0.116], [10.629, 2.039, 3.366], [7.313, 7.398, 3.536], [7.463, 3.035, 6.89], [2.876, 1.368, 0.958], [1.426, 10.002, 6.758], [4.759, 6.276, 7.301], [10.665, 4.573, 7.067], [4.003, 10.841, 6.384], [9.119, 10.595, 1.868], [8.967, 1.356, 8.363], [2.546, 4.839, 7.153], [8.235, 2.739, 10.314], [10.252, 6.42, 5.107], [0.906, 2.94, 0.904], [3.287, 8.26, 6.231], [4.288, 6.409, 4.714], [2.216, 10.317, 10.944], [0.238, 0.906, 5.644], [10.433, 1.024, 10.467], [5.837, 7.135, 9.799], [3.512, 8.169, 10.689], [1.14, 8.419, 9.327], [1.069, 3.414, 5.034], [3.341, 3.942, 0.787], [0.436, 7.884, 1.689], [7.748, 9.573, 4.852], [5.859, 0.585, 3.22], [1.994, 1.233, 3.666], [0.331, 5.4, 1.091], [8.277, 8.811, 10.998], [4.687, 0.146, 10.48], [2.585, 2.251, 6.764], [8.157, 0.649, 6.015], [3.346, 9.628, 8.556], [8.456, 3.598, 4.438], [10.033, 9.843, 6.002], [0.733, 9.72, 4.141], [4.637, 6.166, 0.728], [9.532, 3.674, 1.1], [9.819, 6.941, 7.778], [2.645, 5.973, 2.504], [3.374, 5.904, 9.436], [5.332, 9.143, 3.594], [9.481, 6.582, 1.933], [7.902, 0.167, 10.638], [6.073, 4.47, 5.197], [2.322, 2.618, 9.776]], "P": [[10.699, 6.82, 1.023], [8.04, 3.499, 0.553]], "Si": [[10.959, 4.015, 0.323], [8.938, 1.26, 10.01], [2.448, 9.095, 9.848], [0.732, 1.876, 4.385], [3.546, 11.122, 0.417], [3.027, 9.741, 6.937], [2.393, 3.625, 6.007], [6.592, 8.466, 4.438], [8.439, 10.155, 6.231], [7.651, 1.483, 7.352], [4.383, 6.83, 10.388], [8.084, 10.152, 0.719], [3.911, 5.111, 8.088], [7.603, 4.127, 5.646], [2.411, 2.756, 0.223], [4.759, 4.879, 4.38], [5.494, 10.364, 2.49], [3.762, 5.182, 1.733], [9.82, 5.868, 6.57], [4.558, 7.273, 6.064], [0.394, 10.395, 5.557]], "Sr": [[0.348, 0.471, 1.579], [2.523, 8.248, 3.029], [6.158, 9.763, 9.211], [10.441, 4.603, 3.537], [0.287, 2.448, 8.195], [9.76, 8.316, 3.685], [7.134, 6.995, 1.146], [8.209, 1.394, 3.43], [7.15, 5.16, 8.759], [4.092, 1.302, 4.676], [0.704, 6.03, 8.844], [9.886, 8.867, 9.109], [4.169, 1.6, 8.504]]}}, "run_times": ["melt and quench on the learned potential PET-MAD-S 1.6 (with VASP's single points, to correct its pressure), 6 runs (96 to 103 atoms): 4,514 to 7,765 s each on 4 vCPUs (AMD EPYC, Intel Xeon).", "r²SCAN+rVV10 relaxation in VASP, 6 runs (96 to 103 atoms): 545 to 1,300 s each on 16 vCPUs (AMD EPYC, Intel Xeon).", "r²SCAN response to a field in VASP, 4 runs (96 to 103 atoms): 1,524 to 2,954 s each on 16 vCPUs (AMD EPYC).", "r²SCAN+rVV10 force constants in VASP, 4 runs (96 to 103 atoms): 515 to 1,137 s each on 16 vCPUs (AMD EPYC, Intel Xeon).", "r²SCAN+rVV10 elastic constants in VASP, 6 runs (96 to 103 atoms): 571 to 1,494 s each on 16 vCPUs (AMD EPYC, Intel Xeon).", "HSE06 levels in VASP, 4 runs (96 to 103 atoms): 217 to 241 s each on 16 vCPUs (AMD EPYC, Intel Xeon).", "r²SCAN optical spectrum in VASP, 4 runs (96 to 103 atoms): 470 to 1,238 s each on 16 vCPUs (AMD EPYC, Intel Xeon)."]}